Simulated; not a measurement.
{"material": "amorphous Mg₀.₉Hf₀.₁O₁.₁ on Ge", "family": "amorphous insulators on silicon, germanium and other cubic channels", "design": {"channel": "Ge", "host": "Mg", "guest": "Hf", "share": 0.1, "nitrogen": 0}, "what": "one periodic stack of amorphous Mg₀.₉Hf₀.₁O₁.₁ and Ge(001), with two interfaces", "formula": "Hf7Mg66Ge88O96", "method": "A stack is periodic, with two abrupt interfaces on Ge(001), and has no native oxide, interlayer, hydrogen or fixed charge. The insulator has just enough extra anions to take the electrons of the faces' cut bonds. The insulator was melted and quenched between the faces by the learned potential PET-MAD, with every mass set to 25 u, under restraints that keep the channel whole, its back bonds free of anions, the anions apart and the film unpolarised. Then r²SCAN relaxed it for up to about eight steps at one k-point, with the channel's inner planes held, and lined up the two sides by the potentials at their atoms. The insulator's edges are medians over 6 cells of the glass alone, which PET-MAD quenched and r²SCAN relaxed. They are from PBE0 with 1/ε∞ of exact exchange, in one snapshot of PET-MAD's zero-point and 300 K vibrations. The channel's edges are HSE06's at r²SCAN's lattice, with the valence edge raised as spin–orbit coupling raises r²SCAN's. The code is our DFT code, but for the channel's lattice and spin–orbit shift and the glass's ε∞, which are VASP's.", "check_against_measurements": {"summary": "This method failed its check, against internal photoemission from one group on 12 channels and photoemission from seven groups on silicon. Between channels, a change in the insulator's conduction edge over the channel's valence edge was 0.68 eV off (root mean square), where 0.5 was allowed and predicting no change gives 0.70. A change of insulator was 0.69 eV off for electrons, against 0.64, and 0.87 for holes, against 0.92. Without silica, both were about twice as far off as predicting no change. Against internal photoemission, the conduction edges of insulators other than silica lay 0.5 eV too low on silicon, on average, and 0.5 eV too high on germanium. Barriers for holes were 0.7 eV too high on average, and Al₂O₃'s and HfO₂'s on silicon 0.9 to 2.3 eV too high. Nine of the alloy channels weren't compared, SiGe among them. The channel's gap, which the barrier for electrons subtracts, is unchecked, as are the density, the permittivity and the bonds.", "properties": {}}, "caveats": ["The potential feels no long-range field, and it sets where the ions near the interface end up, and so the interface's dipole. Melting eight pairs again in r²SCAN moved their mean barriers by up to 0.7 eV, and the standard errors leave that out.", "A stack has a gap if r²SCAN gives it over 0.3 eV at its one k-point. The others are averaged in, and the mean is unsound if they are the majority.", "By our own rule, a cell is partly crystallised if its cations' strongest Bragg peak is over half a perfect crystal's. Glassy ones have 0.15 to 0.4 of it, and some lie between.", "The hybrid's gaps of these glasses can miss those of real films by about 2 eV either way. Silica's is 9.9 eV against a measured 8.9 (Afanas'ev and Stesmans, 2000)."], "this_stack": {"electron_barrier_ev": 2.386, "hole_barrier_ev": 2.851, "r2scan_gap_at_one_k_point_ev": 0.945}, "mean_of_all_stacks": {"electron_barrier_ev": 2.441, "hole_barrier_ev": 2.795, "percent_with_a_gap": 90.0}, "partly_crystallised": false, "strongest_bragg_peak_of_the_cations": 0.282, "mean_atom_of_the_channel_faces": {"bonds_to_insulator_anions": 2.0, "bonds_to_insulator_cations": 0.188, "bonds_along_the_face": 0.0, "share_with_under_four_bonds": 0.0}, "largest_force_left_ev_angstrom": 0.061, "quench_ps": 14.1, "structure_from_learned_potential": {"lattice_angstrom": [[11.361, 0.0, 0.0], [0.0, 11.361, 0.0], [0.0, 0.0, 32.193]], "sites_fractional": [["Ge", 0.0217, 0.0102, 0.4459], ["Ge", 0.2399, 0.2212, 0.4506], ["Ge", 0.0148, 0.5214, 0.4338], ["Ge", 0.2482, 0.7109, 0.4409], ["Ge", 0.511, 0.0266, 0.4372], ["Ge", 0.7408, 0.2134, 0.445], ["Ge", 0.529, 0.5173, 0.44], ["Ge", 0.75, 0.7395, 0.4364], ["Ge", 0.1302, 0.3637, 0.4017], ["Ge", 0.3708, 0.1354, 0.3962], ["Ge", 0.1351, 0.869, 0.402], ["Ge", 0.3849, 0.6136, 0.3939], ["Ge", 0.6362, 0.3662, 0.4009], ["Ge", 0.8808, 0.1154, 0.3984], ["Ge", 0.6229, 0.8782, 0.3978], ["Ge", 0.8838, 0.6345, 0.3895], ["Ge", 0.0003, 0.2495, 0.3549], ["Ge", 0.2514, 0.999, 0.3548], ["Ge", 0.01, 0.7616, 0.3515], ["Ge", 0.2488, 0.4915, 0.354], ["Ge", 0.5029, 0.256, 0.3539], ["Ge", 0.7521, 0.9975, 0.3534], ["Ge", 0.5003, 0.7518, 0.3528], ["Ge", 0.7519, 0.4969, 0.3535], ["Ge", 0.125, 0.125, 0.3088], ["Ge", 0.375, 0.375, 0.3088], ["Ge", 0.125, 0.625, 0.3088], ["Ge", 0.375, 0.875, 0.3088], ["Ge", 0.625, 0.125, 0.3088], ["Ge", 0.875, 0.375, 0.3088], ["Ge", 0.625, 0.625, 0.3088], ["Ge", 0.875, 0.875, 0.3088], ["Ge", 0.0, 0.0, 0.2647], ["Ge", 0.25, 0.25, 0.2647], ["Ge", 0.0, 0.5, 0.2647], ["Ge", 0.25, 0.75, 0.2647], ["Ge", 0.5, 0.0, 0.2647], ["Ge", 0.75, 0.25, 0.2647], ["Ge", 0.5, 0.5, 0.2647], ["Ge", 0.75, 0.75, 0.2647], ["Ge", 0.125, 0.375, 0.2206], ["Ge", 0.375, 0.125, 0.2206], ["Ge", 0.125, 0.875, 0.2206], ["Ge", 0.375, 0.625, 0.2206], ["Ge", 0.625, 0.375, 0.2206], ["Ge", 0.875, 0.125, 0.2206], ["Ge", 0.625, 0.875, 0.2206], ["Ge", 0.875, 0.625, 0.2206], ["Ge", 0.0, 0.25, 0.1765], ["Ge", 0.25, 0.0, 0.1765], ["Ge", 0.0, 0.75, 0.1765], ["Ge", 0.25, 0.5, 0.1765], ["Ge", 0.5, 0.25, 0.1765], ["Ge", 0.75, 0.0, 0.1765], ["Ge", 0.5, 0.75, 0.1765], ["Ge", 0.75, 0.5, 0.1765], ["Ge", 0.125, 0.125, 0.1323], ["Ge", 0.375, 0.375, 0.1323], ["Ge", 0.125, 0.625, 0.1323], ["Ge", 0.375, 0.875, 0.1323], ["Ge", 0.625, 0.125, 0.1323], ["Ge", 0.875, 0.375, 0.1323], ["Ge", 0.625, 0.625, 0.1323], ["Ge", 0.875, 0.875, 0.1323], ["Ge", 0.0048, 0.9976, 0.0862], ["Ge", 0.2483, 0.2543, 0.0896], ["Ge", 0.9961, 0.5048, 0.0859], ["Ge", 0.2467, 0.7565, 0.0877], ["Ge", 0.505, 0.9989, 0.0863], ["Ge", 0.7561, 0.2453, 0.0854], ["Ge", 0.5083, 0.4933, 0.0901], ["Ge", 0.7516, 0.7528, 0.0866], ["Ge", 0.1289, 0.3817, 0.0445], ["Ge", 0.3783, 0.1337, 0.0475], ["Ge", 0.1355, 0.8845, 0.0385], ["Ge", 0.3865, 0.631, 0.0527], ["Ge", 0.6355, 0.3778, 0.0429], ["Ge", 0.8853, 0.1206, 0.0395], ["Ge", 0.6409, 0.8851, 0.0395], ["Ge", 0.8762, 0.6337, 0.0399], ["Ge", 0.0355, 0.2335, 0.0001], ["Ge", 0.2572, 0.0329, 0.9969], ["Ge", 0.9947, 0.7706, 0.9953], ["Ge", 0.2769, 0.5029, 0.0079], ["Ge", 0.4878, 0.2691, 0.0028], ["Ge", 0.7859, 0.9855, 0.9883], ["Ge", 0.5207, 0.7333, 0.0065], ["Ge", 0.7368, 0.5179, 0.9961], ["O", 0.1471, 0.1351, 0.9763], ["Mg", 0.3275, 0.8515, 0.6818], ["Hf", 0.1909, 0.7519, 0.5951], ["O", 0.9073, 0.5277, 0.8728], ["Mg", 0.796, 0.5264, 0.723], ["Mg", 0.9264, 0.816, 0.5273], ["O", 0.9063, 0.4784, 0.4691], ["O", 0.1779, 0.1721, 0.573], ["O", 0.5331, 0.996, 0.8896], ["Mg", 0.5608, 0.0245, 0.5266], ["O", 0.2345, 0.9279, 0.5615], ["Mg", 0.8746, 0.7893, 0.7497], ["O", 0.5442, 0.0247, 0.7202], ["O", 0.644, 0.7227, 0.8145], ["Mg", 0.4804, 0.082, 0.8358], ["Hf", 0.8895, 0.2784, 0.7466], ["O", 0.5681, 0.9869, 0.6369], ["O", 0.053, 0.2404, 0.7356], ["O", 0.1366, 0.1045, 0.4694], ["Mg", 0.1002, 0.182, 0.9127], ["Mg", 0.6569, 0.1078, 0.759], ["Mg", 0.6922, 0.4662, 0.8948], ["Mg", 0.2093, 0.0876, 0.6939], ["Mg", 0.4182, 0.8944, 0.9192], ["O", 0.7539, 0.0393, 0.939], ["O", 0.4638, 0.9153, 0.8088], ["O", 0.1092, 0.6195, 0.6295], ["O", 0.0984, 0.0617, 0.8124], ["O", 0.0314, 0.2999, 0.869], ["Mg", 0.0276, 0.5625, 0.7509], ["O", 0.0856, 0.8605, 0.6319], ["Mg", 0.5594, 0.6666, 0.9227], ["O", 0.5223, 0.2211, 0.8665], ["Mg", 0.5647, 0.7298, 0.7615], ["Mg", 0.9703, 0.1559, 0.8405], ["Mg", 0.2599, 0.7331, 0.7619], ["O", 0.5104, 0.505, 0.8989], ["Mg", 0.9618, 0.6007, 0.5782], ["O", 0.8442, 0.5474, 0.6267], ["O", 0.5403, 0.6143, 0.5737], ["Mg", 0.2304, 0.1806, 0.8223], ["O", 0.4725, 0.4535, 0.8142], ["O", 0.8025, 0.5, 0.5483], ["O", 0.6368, 0.7227, 0.6472], ["O", 0.0021, 0.0446, 0.8892], ["Mg", 0.6366, 0.1576, 0.9132], ["O", 0.2688, 0.8418, 0.8909], ["Mg", 0.5184, 0.2997, 0.6059], ["Mg", 0.7148, 0.6097, 0.5855], ["Mg", 0.8775, 0.4122, 0.8279], ["O", 0.4936, 0.7615, 0.8751], ["O", 0.3262, 0.7371, 0.4873], ["O", 0.7216, 0.0412, 0.5505], ["O", 0.4562, 0.7696, 0.959], ["O", 0.4025, 0.6776, 0.7928], ["O", 0.7088, 0.6422, 0.8966], ["O", 0.7835, 0.4535, 0.9504], ["Mg", 0.5227, 0.6099, 0.841], ["O", 0.0511, 0.4665, 0.5456], ["Mg", 0.6855, 0.2321, 0.8318], ["Hf", 0.6342, 0.8802, 0.6875], ["O", 0.7167, 0.4986, 0.8274], ["O", 0.0662, 0.6988, 0.9547], ["O", 0.92, 0.6531, 0.704], ["Mg", 0.8339, 0.3817, 0.5991], ["Mg", 0.871, 0.1103, 0.5317], ["Mg", 0.9558, 0.1652, 0.6146], ["O", 0.1336, 0.6075, 0.461], ["O", 0.9808, 0.0208, 0.5763], ["O", 0.3153, 0.0215, 0.6496], ["O", 0.3466, 0.0216, 0.9534], ["Mg", 0.1557, 0.5854, 0.5234], ["Mg", 0.392, 0.5307, 0.5995], ["O", 0.8242, 0.2375, 0.4893], ["O", 0.4906, 0.8837, 0.5564], ["O", 0.2752, 0.5642, 0.9578], ["Mg", 0.3591, 0.8003, 0.8368], ["O", 0.9943, 0.9026, 0.7285], ["O", 0.1682, 0.5981, 0.7815], ["O", 0.8185, 0.8817, 0.663], ["O", 0.2164, 0.7294, 0.7035], ["Mg", 0.2292, 0.5742, 0.6779], ["Mg", 0.2013, 0.346, 0.7444], ["O", 0.6539, 0.0537, 0.8178], ["O", 0.626, 0.1116, 0.4636], ["O", 0.4403, 0.987, 0.4832], ["O", 0.9684, 0.9743, 0.4967], ["Mg", 0.4384, 0.3006, 0.7789], ["O", 0.0586, 0.1043, 0.6609], ["Mg", 0.2221, 0.6926, 0.9214], ["Mg", 0.0593, 0.7846, 0.687], ["Mg", 0.3542, 0.8799, 0.5189], ["Mg", 0.9896, 0.5032, 0.6598], ["Mg", 0.432, 0.6249, 0.524], ["O", 0.3528, 0.791, 0.6228], ["O", 0.9026, 0.4513, 0.7675], ["Mg", 0.9175, 0.8949, 0.6112], ["O", 0.3044, 0.2631, 0.4955], ["O", 0.2629, 0.9607, 0.731], ["O", 0.3771, 0.1439, 0.7913], ["Hf", 0.7936, 0.6654, 0.8438], ["O", 0.2619, 0.2489, 0.6917], ["O", 0.1908, 0.8373, 0.8095], ["O", 0.6169, 0.6203, 0.9824], ["Mg", 0.0962, 0.2838, 0.6765], ["O", 0.8933, 0.8732, 0.9683], ["Mg", 0.9042, 0.0247, 0.6915], ["Mg", 0.3936, 0.3618, 0.6842], ["O", 0.9276, 0.6917, 0.7971], ["O", 0.4659, 0.4971, 0.4874], ["Mg", 0.1532, 0.0243, 0.6145], ["Mg", 0.8967, 0.3584, 0.9126], ["O", 0.5132, 0.2234, 0.9517], ["Mg", 0.0063, 0.6346, 0.9031], ["O", 0.8163, 0.3711, 0.6972], ["O", 0.492, 0.1371, 0.5743], ["Mg", 0.6169, 0.4533, 0.7797], ["O", 0.4848, 0.7865, 0.707], ["Mg", 0.0901, 0.691, 0.8271], ["Mg", 0.3988, 0.9712, 0.5989], ["O", 0.3944, 0.53, 0.6605], ["Mg", 0.3744, 0.1685, 0.9134], ["Mg", 0.5262, 0.6218, 0.685], ["Mg", 0.5189, 0.7673, 0.6008], ["Mg", 0.1164, 0.0451, 0.5347], ["Mg", 0.3798, 0.4479, 0.9341], ["Mg", 0.8892, 0.9174, 0.9037], ["O", 0.6154, 0.2781, 0.7747], ["O", 0.2893, 0.623, 0.5611], ["O", 0.7954, 0.1374, 0.7233], ["O", 0.3057, 0.3362, 0.8972], ["O", 0.1116, 0.463, 0.703], ["Hf", 0.6685, 0.1043, 0.603], ["O", 0.3766, 0.367, 0.5885], ["O", 0.8211, 0.7437, 0.4856], ["O", 0.3823, 0.387, 0.9914], ["Hf", 0.1373, 0.943, 0.8635], ["O", 0.0678, 0.7235, 0.5472], ["Mg", 0.1695, 0.4119, 0.8634], ["O", 0.6545, 0.6162, 0.4541], ["Mg", 0.0891, 0.3249, 0.5763], ["O", 0.71, 0.8302, 0.7391], ["O", 0.3652, 0.4138, 0.7403], ["O", 0.5302, 0.2547, 0.6662], ["O", 0.6298, 0.5704, 0.7328], ["O", 0.2322, 0.3518, 0.8077], ["Hf", 0.6163, 0.8888, 0.8469], ["O", 0.1573, 0.5893, 0.8756], ["O", 0.0031, 0.344, 0.6305], ["O", 0.7492, 0.2945, 0.886], ["Mg", 0.7818, 0.573, 0.4953], ["Mg", 0.8155, 0.7076, 0.6521], ["O", 0.7814, 0.8494, 0.8627], ["O", 0.9229, 0.2563, 0.5624], ["Mg", 0.4499, 0.3706, 0.8647], ["Mg", 0.3344, 0.2344, 0.5543], ["O", 0.8064, 0.1153, 0.6411], ["O", 0.8499, 0.7513, 0.5829], ["O", 0.6881, 0.2856, 0.6062], ["Mg", 0.3227, 0.5123, 0.7892], ["O", 0.022, 0.8035, 0.8757], ["Mg", 0.1203, 0.9506, 0.7671], ["Mg", 0.9095, 0.377, 0.5183], ["O", 0.0, 0.2848, 0.9513], ["Mg", 0.4612, 0.0998, 0.6728], ["Mg", 0.7131, 0.2508, 0.6752], ["O", 0.2394, 0.0989, 0.8784], ["Mg", 0.4086, 0.9984, 0.76], ["O", 0.8547, 0.2419, 0.8072]]}, "structure_after_r2scan": {"lattice_angstrom": [[11.361, 0.0, 0.0], [0.0, 11.361, 0.0], [0.0, 0.0, 32.193]], "sites_fractional": [["Ge", 0.01, 0.0121, 0.4446], ["Ge", 0.23, 0.2195, 0.4494], ["Ge", 0.0042, 0.5206, 0.4331], ["Ge", 0.2361, 0.7098, 0.4405], ["Ge", 0.5025, 0.0252, 0.4366], ["Ge", 0.7307, 0.2128, 0.4428], ["Ge", 0.5179, 0.5195, 0.4398], ["Ge", 0.7411, 0.7389, 0.4354], ["Ge", 0.122, 0.3638, 0.4021], ["Ge", 0.3644, 0.1341, 0.3957], ["Ge", 0.1265, 0.8693, 0.4025], ["Ge", 0.3763, 0.6158, 0.3938], ["Ge", 0.6269, 0.3681, 0.4015], ["Ge", 0.8729, 0.1173, 0.397], ["Ge", 0.6164, 0.8782, 0.3978], ["Ge", 0.8767, 0.635, 0.389], ["Ge", 0.9978, 0.2481, 0.3539], ["Ge", 0.2476, 0.9962, 0.3542], ["Ge", 0.0068, 0.7594, 0.351], ["Ge", 0.245, 0.4893, 0.3536], ["Ge", 0.4997, 0.2539, 0.3534], ["Ge", 0.7485, 0.9948, 0.3527], ["Ge", 0.4972, 0.7497, 0.3523], ["Ge", 0.7476, 0.4946, 0.3532], ["Ge", 0.125, 0.125, 0.3088], ["Ge", 0.375, 0.375, 0.3088], ["Ge", 0.125, 0.625, 0.3088], ["Ge", 0.375, 0.875, 0.3088], ["Ge", 0.625, 0.125, 0.3088], ["Ge", 0.875, 0.375, 0.3088], ["Ge", 0.625, 0.625, 0.3088], ["Ge", 0.875, 0.875, 0.3088], ["Ge", 0.0, 0.0, 0.2647], ["Ge", 0.25, 0.25, 0.2647], ["Ge", 0.0, 0.5, 0.2647], ["Ge", 0.25, 0.75, 0.2647], ["Ge", 0.5, 0.0, 0.2647], ["Ge", 0.75, 0.25, 0.2647], ["Ge", 0.5, 0.5, 0.2647], ["Ge", 0.75, 0.75, 0.2647], ["Ge", 0.125, 0.375, 0.2206], ["Ge", 0.375, 0.125, 0.2206], ["Ge", 0.125, 0.875, 0.2206], ["Ge", 0.375, 0.625, 0.2206], ["Ge", 0.625, 0.375, 0.2206], ["Ge", 0.875, 0.125, 0.2206], ["Ge", 0.625, 0.875, 0.2206], ["Ge", 0.875, 0.625, 0.2206], ["Ge", 0.0, 0.25, 0.1765], ["Ge", 0.25, 0.0, 0.1765], ["Ge", 0.0, 0.75, 0.1765], ["Ge", 0.25, 0.5, 0.1765], ["Ge", 0.5, 0.25, 0.1765], ["Ge", 0.75, 0.0, 0.1765], ["Ge", 0.5, 0.75, 0.1765], ["Ge", 0.75, 0.5, 0.1765], ["Ge", 0.125, 0.125, 0.1323], ["Ge", 0.375, 0.375, 0.1323], ["Ge", 0.125, 0.625, 0.1323], ["Ge", 0.375, 0.875, 0.1323], ["Ge", 0.625, 0.125, 0.1323], ["Ge", 0.875, 0.375, 0.1323], ["Ge", 0.625, 0.625, 0.1323], ["Ge", 0.875, 0.875, 0.1323], ["Ge", 0.003, 0.9972, 0.0867], ["Ge", 0.2459, 0.2558, 0.0899], ["Ge", 0.9943, 0.5049, 0.087], ["Ge", 0.2448, 0.757, 0.0885], ["Ge", 0.5018, 0.0008, 0.0871], ["Ge", 0.7526, 0.2466, 0.0864], ["Ge", 0.5059, 0.4942, 0.0904], ["Ge", 0.749, 0.7533, 0.0876], ["Ge", 0.1232, 0.3812, 0.0444], ["Ge", 0.3721, 0.1322, 0.0477], ["Ge", 0.129, 0.8801, 0.0384], ["Ge", 0.382, 0.6306, 0.0531], ["Ge", 0.6288, 0.3751, 0.0429], ["Ge", 0.8787, 0.1194, 0.0414], ["Ge", 0.6343, 0.8832, 0.041], ["Ge", 0.8686, 0.63, 0.0414], ["Ge", 0.0245, 0.2324, 0.0018], ["Ge", 0.2461, 0.0323, 0.9983], ["Ge", 0.9811, 0.7673, 0.9972], ["Ge", 0.2707, 0.5038, 0.0092], ["Ge", 0.477, 0.2699, 0.0033], ["Ge", 0.7761, 0.9849, 0.9908], ["Ge", 0.5161, 0.7323, 0.0075], ["Ge", 0.7287, 0.517, 0.9972], ["O", 0.1348, 0.1336, 0.9786], ["Mg", 0.2968, 0.849, 0.6827], ["Hf", 0.1643, 0.7517, 0.595], ["O", 0.8806, 0.5177, 0.8722], ["Mg", 0.7618, 0.5258, 0.722], ["Mg", 0.9058, 0.8212, 0.5283], ["O", 0.8968, 0.4811, 0.4693], ["O", 0.1508, 0.1721, 0.5726], ["O", 0.5136, 0.9921, 0.8907], ["Mg", 0.5372, 0.0207, 0.528], ["O", 0.2107, 0.9283, 0.5611], ["Mg", 0.8444, 0.7873, 0.7488], ["O", 0.5134, 0.0227, 0.7209], ["O", 0.6185, 0.7229, 0.8151], ["Mg", 0.4531, 0.0787, 0.8366], ["Hf", 0.8567, 0.2779, 0.7468], ["O", 0.5403, 0.9862, 0.6377], ["O", 0.0195, 0.2407, 0.7365], ["O", 0.1243, 0.1052, 0.4679], ["Mg", 0.0797, 0.1716, 0.9142], ["Mg", 0.6264, 0.1063, 0.7585], ["Mg", 0.682, 0.4703, 0.8958], ["Mg", 0.1803, 0.0854, 0.6938], ["Mg", 0.3987, 0.8882, 0.9195], ["O", 0.7362, 0.0352, 0.942], ["O", 0.4361, 0.9126, 0.8097], ["O", 0.0799, 0.6187, 0.6294], ["O", 0.0719, 0.0554, 0.8137], ["O", 0.0151, 0.287, 0.8721], ["Mg", 0.995, 0.5597, 0.7515], ["O", 0.0582, 0.8595, 0.6316], ["Mg", 0.5485, 0.668, 0.9228], ["O", 0.5003, 0.2143, 0.8685], ["Mg", 0.5337, 0.7289, 0.7624], ["Mg", 0.9459, 0.1522, 0.8414], ["Mg", 0.2306, 0.7264, 0.7628], ["O", 0.498, 0.5048, 0.9005], ["Mg", 0.9385, 0.6011, 0.5791], ["O", 0.8153, 0.5456, 0.6255], ["O", 0.5133, 0.612, 0.5748], ["Mg", 0.2027, 0.176, 0.8229], ["O", 0.4431, 0.4488, 0.8157], ["O", 0.7777, 0.4966, 0.5464], ["O", 0.6057, 0.7211, 0.649], ["O", 0.9803, 0.0366, 0.8911], ["Mg", 0.6169, 0.1499, 0.9139], ["O", 0.2447, 0.8354, 0.8925], ["Mg", 0.49, 0.2964, 0.6067], ["Mg", 0.6886, 0.6058, 0.5832], ["Mg", 0.8386, 0.4114, 0.8271], ["O", 0.4717, 0.7575, 0.8761], ["O", 0.3094, 0.739, 0.4873], ["O", 0.6974, 0.0403, 0.5507], ["O", 0.4539, 0.7728, 0.9605], ["O", 0.3743, 0.6728, 0.7942], ["O", 0.7034, 0.6482, 0.9], ["O", 0.7743, 0.4525, 0.9515], ["Mg", 0.4994, 0.605, 0.8411], ["O", 0.028, 0.4654, 0.5462], ["Mg", 0.6598, 0.2259, 0.8323], ["Hf", 0.604, 0.8775, 0.6885], ["O", 0.6818, 0.5035, 0.8295], ["O", 0.0414, 0.6891, 0.956], ["O", 0.888, 0.6506, 0.7036], ["Mg", 0.806, 0.3796, 0.5983], ["Mg", 0.8463, 0.1106, 0.5311], ["Mg", 0.9283, 0.1631, 0.6142], ["O", 0.122, 0.6066, 0.4605], ["O", 0.9538, 0.0171, 0.5749], ["O", 0.2863, 0.02, 0.6497], ["O", 0.3297, 0.018, 0.9539], ["Mg", 0.1304, 0.585, 0.5234], ["Mg", 0.3635, 0.5281, 0.5999], ["O", 0.8115, 0.237, 0.4876], ["O", 0.4649, 0.8809, 0.5572], ["O", 0.2629, 0.5693, 0.9598], ["Mg", 0.3351, 0.7952, 0.8376], ["O", 0.9652, 0.9002, 0.7286], ["O", 0.1379, 0.592, 0.7824], ["O", 0.789, 0.879, 0.6637], ["O", 0.1848, 0.7271, 0.7045], ["Mg", 0.1964, 0.5723, 0.6781], ["Mg", 0.1701, 0.345, 0.7451], ["O", 0.6267, 0.0517, 0.8174], ["O", 0.6173, 0.1114, 0.4614], ["O", 0.4284, 0.9845, 0.4821], ["O", 0.9532, 0.9768, 0.495], ["Mg", 0.4085, 0.298, 0.7797], ["O", 0.0297, 0.102, 0.6607], ["Mg", 0.1928, 0.6862, 0.9212], ["Mg", 0.029, 0.7829, 0.6867], ["Mg", 0.3323, 0.8829, 0.5182], ["Mg", 0.9561, 0.5003, 0.6605], ["Mg", 0.4088, 0.6252, 0.5246], ["O", 0.3241, 0.7893, 0.6236], ["O", 0.8644, 0.4517, 0.7675], ["Mg", 0.8881, 0.8957, 0.6117], ["O", 0.2917, 0.2604, 0.4951], ["O", 0.2333, 0.9599, 0.7316], ["O", 0.3506, 0.1411, 0.7928], ["Hf", 0.7691, 0.6691, 0.8433], ["O", 0.2296, 0.2479, 0.6926], ["O", 0.1637, 0.8318, 0.8106], ["O", 0.6092, 0.6182, 0.984], ["Mg", 0.0637, 0.282, 0.6775], ["O", 0.8802, 0.8719, 0.9714], ["Mg", 0.8749, 0.0236, 0.6917], ["Mg", 0.3621, 0.3597, 0.685], ["O", 0.9003, 0.6904, 0.7973], ["O", 0.4558, 0.5028, 0.4875], ["Mg", 0.1266, 0.023, 0.6144], ["Mg", 0.8807, 0.3494, 0.912], ["O", 0.4979, 0.2181, 0.9532], ["Mg", 0.9746, 0.6261, 0.9044], ["O", 0.7857, 0.3709, 0.6966], ["O", 0.4651, 0.1344, 0.5746], ["Mg", 0.5871, 0.4514, 0.7804], ["O", 0.4533, 0.7851, 0.7081], ["Mg", 0.0626, 0.6836, 0.8281], ["Mg", 0.372, 0.9695, 0.5994], ["O", 0.3621, 0.5277, 0.6611], ["Mg", 0.3563, 0.1665, 0.9133], ["Mg", 0.4929, 0.6204, 0.6862], ["Mg", 0.4903, 0.7642, 0.602], ["Mg", 0.0925, 0.0453, 0.5343], ["Mg", 0.3631, 0.452, 0.9342], ["Mg", 0.8668, 0.9097, 0.9044], ["O", 0.5882, 0.2765, 0.7759], ["O", 0.2638, 0.6223, 0.561], ["O", 0.7646, 0.1369, 0.7231], ["O", 0.2901, 0.3361, 0.8988], ["O", 0.0786, 0.4619, 0.7037], ["Hf", 0.6418, 0.1008, 0.6033], ["O", 0.349, 0.3648, 0.5887], ["O", 0.8077, 0.7452, 0.4851], ["O", 0.3752, 0.3901, 0.9916], ["Hf", 0.1136, 0.9364, 0.8642], ["O", 0.0429, 0.7229, 0.5468], ["Mg", 0.1467, 0.4041, 0.8646], ["O", 0.6456, 0.616, 0.4522], ["Mg", 0.0636, 0.3252, 0.5777], ["O", 0.6791, 0.8297, 0.7402], ["O", 0.3356, 0.4114, 0.7412], ["O", 0.499, 0.2534, 0.667], ["O", 0.5968, 0.5689, 0.734], ["O", 0.2027, 0.3465, 0.8084], ["Hf", 0.592, 0.8886, 0.8463], ["O", 0.1286, 0.5801, 0.8776], ["O", 0.974, 0.3422, 0.6309], ["O", 0.729, 0.2927, 0.886], ["Mg", 0.7698, 0.5742, 0.4941], ["Mg", 0.7845, 0.7061, 0.6508], ["O", 0.7583, 0.8519, 0.8617], ["O", 0.8969, 0.2555, 0.5623], ["Mg", 0.4372, 0.3676, 0.8667], ["Mg", 0.3087, 0.232, 0.5544], ["O", 0.7801, 0.1098, 0.6404], ["O", 0.8229, 0.751, 0.583], ["O", 0.6604, 0.2824, 0.6073], ["Mg", 0.2934, 0.5074, 0.7906], ["O", 0.9968, 0.7948, 0.8775], ["Mg", 0.0912, 0.9464, 0.7674], ["Mg", 0.8904, 0.376, 0.5178], ["O", 0.9796, 0.2765, 0.9533], ["Mg", 0.4322, 0.0974, 0.6733], ["Mg", 0.683, 0.2502, 0.6747], ["O", 0.219, 0.0925, 0.8792], ["Mg", 0.3789, 0.9958, 0.7608], ["O", 0.829, 0.2397, 0.808]]}, "definitions": "The barrier for holes is the channel's valence edge less the insulator's, and that for electrons is the insulator's conduction edge less the channel's. By our own rule, the glass's valence edge passes over one filled level for every 20 anions, which in oxides usually puts it 0.2 to 0.7 eV under the highest, and with nitrogen can put it further. Its conduction edge passes over up to as many empty levels that are spread over fewer than ten atoms.", "run_times": ["r²SCAN and HSE06 on the channel's crystal in our DFT code (8 atoms): 44 s on 16 vCPUs (Intel Xeon).", "melt, quench and vibrations of the glass with PET-MAD, 6 runs (126 atoms): 3,063 to 3,180 s each on 4 vCPUs (AMD EPYC).", "r²SCAN relaxation of the glass in our DFT code, 6 runs (126 atoms): 109 to 370 s each on 16 vCPUs (AMD EPYC, Intel Xeon).", "levels of the glass in our DFT code, once with HSE06 and twice with dielectric-dependent PBE0, 6 runs (126 atoms): 371 to 721 s each on 16 vCPUs (AMD EPYC).", "melt and quench of the insulator on the channel with PET-MAD, 10 runs (257 atoms): 1,273 to 5,210 s each on 16 vCPUs (AMD EPYC).", "r²SCAN relaxation of the stack in our DFT code, 10 runs (257 atoms): 260 to 1,007 s each on 16 vCPUs (AMD EPYC, Intel Xeon)."]}